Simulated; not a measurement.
{"fragment": "Ti(N(CH3)2)Cp", "formula": "TiC7H11N", "abbreviations": {"Cp": "cyclopentadienyl, C5H5"}, "face": "C54-TiSi₂(111)", "about": "Part of a network of reactions for the thermal atomic layer deposition of TiSi2 on itself. The slab was cut from the crystal at rev-vdW-DF2's lattice (a = 4.805, b = 8.267, c = 8.541 Å), and is 6.9 Å thick, with its lowest 42% of atoms held and Si outermost. In rev-vdW-DF2 it had the lowest surface energy of 26 endings of 9 low-index faces that aren't polar, each in its smallest cell, at chemical potentials midway between those of the film's equilibria with its two neighbouring solids. In rev-vdW-DF2's tests of this slab with Cl, CO and an adatom, a finer k-mesh than the energies' moved an energy of adsorption by up to 0.01 eV (1.1%), a wider cell (where the site was the same) by 0.006 eV (0.5%), and more held layers by 0.04 eV (3.5%), where the percentages are of those energies' mean size. The film is taken to be this form of the crystal, though it may grow in another, or be amorphous.", "method": "Plane-wave PAW DFT. rev-vdW-DF2 made the structures and vibrations, from starts that learned potentials proposed, and r²SCAN+rVV10, optB88-vdW and RPBE are single points on those structures. optB88-vdW is close kin to rev-vdW-DF2, so their agreement shows little, and RPBE has no dispersion, so it binds large fragments too weakly. A star marks what is adsorbed. Each fragment is alone in its cell on a clean face, where a film that grows is crowded and rough. Energies are electronic, with no zero-point energy unless they say so. The slab is Ti24Si48, with its lowest 30 atoms held, in a cell of 1.36 nm² by 25 Å, with a dipole correction. Its k-mesh is 2×2 shifted for structures and 3×3 for energies, which are extrapolated from a Gaussian smearing of 0.2 eV. Each energy had a search for lower electronic states. rev-vdW-DF2's also tested for a magnet, and the other methods have spin only where it found one. Free molecules and solids were relaxed in rev-vdW-DF2 too, in cells and meshes of their own, and each method has one cutoff for them and the slab. Atoms count as bonded within 1.22 times the sum of their covalent radii plus 0.1 Å, and hollows of different stacking aren't told apart. Wavenumbers are with the slab held still, so by the reduced mass the stretch of a bond to one of its atoms is too low, by up to about half where that atom is much the lighter.", "search": "The learned potential PET-MAD relaxed 112 starts, which were made by docking it at random sites. It then tried 96 changes to the lowest. Another learned potential relaxed 144 more starts. DFT relaxed 5 of the proposed structures.", "known_errors": ["Against 9 binding energies of H, O and small molecules on Ru, Rh and Ir, derived from measurements, the mean absolute error was 0.33 eV (29% of the mean size) in rev-vdW-DF2, 0.49 (43%) in r²SCAN+rVV10, 0.33 (29%) in optB88-vdW and 0.29 (25%) in RPBE. In rev-vdW-DF2, all of them were too strong. RPBE's error is mostly that of NH₃ and two alkanes, which it binds too weakly or not at all. In rev-vdW-DF2, 7 differences between them of over 0.2 eV (0.61 on average) were 25% off, and 100% had the right sign. So rev-vdW-DF2 missed our pass mark (0.2 eV and 25%, with differences under 50% off and 85% right in sign). Trends between faces are barely tested. No measured case had a halogen, a precursor or a large ligand, or was on Mo or a compound.", "In all 26 whole reactions that were checked against tabulated enthalpies (of metal halides, carbonyls and RuO₄), all four methods put the way from the gaseous precursor to the film too far uphill, by a mean 1.6 to 1.9 eV a molecule (47% to 57% of the mean size). Their spread doesn't show this error, and how it's shared among the steps is unknown.", "A random 75 early fragments were searched again, about three times as hard and from another seed. In rev-vdW-DF2 that found a state over 0.1 eV lower (3% of a mean formation energy) in 6 of them, by at most 0.8 eV. The larger ones among them had had about 50 to 65 starts on PET-MAD, where later ones have 112."], "first_starts_that_became_something_else_on_PET-MAD": {"TiH(cyclo[CCHCHCHCH])(N(CH3)2)*": 2, "Ti(cyclo[CCHCHCHCH])(N(CH3)2)* + H*": 1}, "formation_energy_eV": {"reaction": "Ti(solid) + 7 CH4(g) + NH3(g) → Ti(N(CH3)2)(Cp)* + 10 H2(g)", "rev-vdW-DF2": 4.56, "r²SCAN+rVV10": 5.35, "optB88-vdW": 4.39, "RPBE": 7.09, "range": "2.70 eV, 50% of their mean size (0.96 eV without RPBE)", "signs": "agree"}, "in_rev-vdW-DF2": {"bonded": "Ti to 4 Si and 1 Ti; N to 1 Si", "bonds_to_the_slab_Å": {"Ti1–Si(s)": [2.59, 2.75, 2.8, 2.87], "Ti1–Ti(s)": [3.02], "N6–Si(s)": [1.9]}, "own_bonds_Å": {"Ti1–N6": 2.25, "C2–N6": 1.48, "N6–C7": 1.48, "Ti1–C11": 2.38, "Ti1–C13": 2.38, "C11–C13": 1.42, "Ti1–C15": 2.4, "C13–C15": 1.42, "Ti1–C17": 2.4, "C15–C17": 1.42, "Ti1–C19": 2.38, "C11–C19": 1.42, "C17–C19": 1.42}, "bader_charge_e": 0.2, "bader_charges_e": {"Ti1": 1.38, "C2": 0.3, "N6": -1.34, "C7": 0.29, "C11": -0.12, "C13": -0.15, "C15": -0.15, "C17": -0.14, "C19": -0.14}, "work_function_eV": {"clean": 4.68, "with_it": 3.87}, "d_band_centre_of_the_bonded_atoms_when_clean_eV": 1.04, "largest_move_of_a_slab_atom_Å": 0.58, "poses_and_their_eV_above_it_on_the_structures_mesh": [["Ti to 4 Si and 1 Ti; N to 1 Si", 0.0], ["Ti to 3 Si and 2 Ti; N to 1 Si", 0.22], ["Ti to 3 Si and 1 Ti; N to 1 Si", 0.36], ["Ti to 3 Si and 2 Ti; N to 1 Ti", 0.47]], "structure_Å": "Ti1 0.00 0.00 1.21; C2 1.23 2.69 2.48; H3 0.97 2.46 3.53; H4 0.36 3.16 2.00; H5 2.07 3.41 2.48; N6 1.62 1.46 1.76; C7 2.77 0.87 2.47; H8 3.64 1.56 2.46; H9 2.52 0.67 3.52; H10 3.09 -0.07 1.99; C11 -0.06 -0.11 3.59; H12 0.68 0.39 4.20; C13 0.03 -1.44 3.10; H14 0.84 -2.14 3.28; C15 -1.17 -1.72 2.39; H16 -1.44 -2.67 1.93; C17 -1.99 -0.56 2.43; H18 -2.98 -0.46 1.99; C19 -1.30 0.44 3.16; H20 -1.66 1.45 3.37; Ti(s) 0.26 0.33 -1.78; Si(s) 1.86 1.74 -0.11; Si(s) -0.79 -1.91 -0.68; Si(s) -1.56 1.73 0.08; Si(s) 1.48 -2.03 0.08"}, "run_times": ["a search for a fragment's poses with the learned potential PET-MAD (92 atoms): 836 s on 16 vCPUs (AMD EPYC).", "relaxations with a learned potential, and not DFT (92 atoms): 40 s on one shared H100.", "rev-vdW-DF2 relaxation of a slab, 6 runs (72 to 92 atoms): 25 to 372 s each on 16 vCPUs (AMD EPYC).", "rev-vdW-DF2 single point on a slab, with a search for lower electronic states, 3 runs (72 to 92 atoms): 14 to 272 s each on 16 vCPUs (AMD EPYC).", "r²SCAN+rVV10 single point on a slab, with a search for lower electronic states, 2 runs (72 to 92 atoms): 85 to 189 s each on 16 vCPUs (AMD EPYC).", "optB88-vdW single point on a slab, with a search for lower electronic states, 2 runs (72 to 92 atoms): 27 to 52 s each on 16 vCPUs (AMD EPYC).", "RPBE single point on a slab, with a search for lower electronic states, 2 runs (72 to 92 atoms): 19 to 39 s each on 16 vCPUs (AMD EPYC).", "rev-vdW-DF2 force constants of an adsorbate by finite differences in the DFT code, 4 runs (92 atoms): 470 to 705 s each on 16 vCPUs (AMD EPYC)."]}